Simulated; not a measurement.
{"formula": "Hf2ZrNi3PdAs4", "space_group": "Pm", "property": "band gap", "method": {"name": "HSE06, without phonons or spin–orbit coupling, but for the values that name the coupling", "program": "dft", "known_error": "In our tests HSE06 closed several narrow gaps, of up to 0.3 eV, and an optical one of 0.75 eV. A zero can also be false where the real crystal has a lower symmetry."}, "values": {"band_gap_eV": 0.0, "band_gap_with_spin_orbit_eV": 0.0}, "structure": {"cell": {"a": 6.543, "b": 3.811, "c": 7.308, "beta": 90.14}, "sites": [["Hf", "1a", 0, 0, 0], ["Hf", "1b", 0.0614, 0.5, 0.3815], ["Zr", "1a", 0.5133, 0, 0.8724], ["Ni", "1a", 0.9116, 0, 0.6301], ["Ni", "1b", 0.1542, 0.5, 0.7484], ["Ni", "1b", 0.703, 0.5, 0.1284], ["Pd", "1a", 0.3922, 0, 0.2604], ["As", "1a", 0.2827, 0, 0.5825], ["As", "1a", 0.7763, 0, 0.3195], ["As", "1b", 0.2912, 0.5, 0.0543], ["As", "1b", 0.789, 0.5, 0.7919]], "relaxed_in": "r²SCAN", "starting_structure": "a calculated one from the Open Quantum Materials Database"}, "ground_state": {"method": "r²SCAN", "program": "dft", "energy_above_hull_meV_per_atom": 28, "band_gap_eV": 0.0, "band_gap_with_spin_orbit_eV": 0.0, "magnetic_order": "none"}, "notes_on_the_results": {"notes": ["The valence and conduction bands overlap, by at least 0.49 eV.", "When HSE06 is made self-consistent with spin–orbit coupling, any gap is still under 0.05 eV."]}, "run_times": {"this_property": ["HSE06 single point with band energies (11 atoms, 105 k-points, bands at 17 k-points): 1.9 min on 16 vCPUs (Intel Xeon).", "HSE06+SOC single point with band energies (11 atoms, 105 k-points, bands at 3 k-points): 8.8 min on 32 vCPUs (Intel Xeon).", "Together these used 5.2 vCPU-hours."]}}